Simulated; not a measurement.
{"formula": "Sb2Te2Se", "space_group": "R-3m", "property": "point defect", "of": {"defect": "N on Te's site"}, "method": {"name": "r²SCAN+rVV10 supercell at one k-point, searched from several starting structures in PBEsol, corrected for its size, and set against HSE06's band edges", "program": "VASP 6.6.1, with our DFT code for the band edges and the permittivity, and pydefect 0.10.1 for the correction", "known_error": "Twenty-four acceptors' levels were 0.26 eV from measured ones on average, and mostly too deep; formation energies were 0.5 eV off for Schottky and Frenkel pairs, nearly all in halides, and a like calculation of neutral oxygen vacancies was 0.8 eV off."}, "notes": ["N₂ is taken as no richer than at 1000 K and 1 bar, and all else is at 0 K.", "Only the nearest neighbours are listed, so longer bonds may be left out.", "The remaining notes are on the crystal's structure and ground state.", "The ground state's two gaps alone don't show whether spin–orbit coupling has inverted the bands.", "Without spin–orbit coupling, a narrow gap in r²SCAN+rVV10 of a compound of Sb, Te, Hg or Tl can be too wide as well as too narrow.", "With spin–orbit coupling a gap in r²SCAN+rVV10 is usually too narrow, unless the bands are inverted, so it needn't be nearer the real one than the gap without."], "caution": "Some of these results are doubtful; see the notes after them.", "structure": {"cell": {"a": 4.199, "c": 30.499}, "sites": [["Sb", "6c", 0, 0, 0.3919], ["Te", "6c", 0, 0, 0.218], ["Se", "3a", 0, 0, 0]], "relaxed_in": "r²SCAN+rVV10", "starting_structure": "a measured one from the Crystallography Open Database"}, "values": {"host_band_gap_eV": 0.35, "stable_charges": [0, -1], "transition_levels": [{"charges": "0/-1", "above_valence_band_eV": 0.0, "below_conduction_band_eV": 0.34, "kind": "shallow acceptor"}], "formation_energy_with_fermi_level_at_valence_band_top_eV": {"0": 2.72, "-1": 2.72}, "formation_energy_with_fermi_level_in_mid_gap_eV": 2.55, "growth_for_these_energies": {"favours_the_defect": "most", "chemical_potentials_from_elements_at_0_K_eV": {"N": -1.03, "Te": -0.25}, "in_equilibrium_with": ["N₂ gas at 1000 K and 1 bar", "elemental Sb", "solid Sb₂Se₃ from the Materials Project"]}}, "ground_state": {"method": "r²SCAN+rVV10", "program": "our DFT code", "energy_above_hull_meV_per_atom": 0, "magnetic_order": "none"}, "notes_on_the_results": {"notes": ["Charges from +1 to −1 were calculated, in a supercell of 50 atoms whose images lie 11.1 Å apart. There, at one mean-value k-point, away from Γ, VASP relaxed six defect structures with PBEsol, and then, with r²SCAN+rVV10, the best at each charge that the defect held. A relaxation stops, often at its first step in the second functional, once it is predicted to gain under 4 meV more in the first or 8 meV in the second, and that gain is counted. One that runs out of steps may have up to 50 meV left. The size correction (after Kumagai and Oba) uses a static permittivity of 20 to 151 by axis, from our DFT code's perturbation theory with r²SCAN. That functional gives this crystal a direct gap of only 0.21 eV, so the permittivity is a rough one, from a coarse k-mesh that avoids the points of high symmetry.", "Aligned by the mean electrostatic potential, HSE06's valence-band top lies 0.12 eV below r²SCAN+rVV10's, and its conduction-band bottom 0.06 eV above r²SCAN+rVV10's, whose gap is 0.16 eV with the supercell's settings. These values leave out spin–orbit coupling, which narrows the ground state's gap by 0.11 eV. Unless it is said below, a deep level stays put while those edges move, so its depth changes by that edge's shift.", "The level (0/−1) is shallow: no deeper state of its hole was found by a search that began in PBEsol, and a hydrogen-like model with a calculated band mass of 0.15 free-electron masses binds it by under 0.01 eV.", "At a charge of −1, it has 3 Sb at 2.13 Å, where Te had 3 Sb at 2.98 Å, and lies 1.1 Å off the site.", "The remaining notes are on the crystal's structure and ground state.", "Learned potentials relaxed some other structures of this formula and put them higher, and DFT didn't calculate them, so one may still be lower."]}, "run_times": {"this_property": ["Our DFT code, r²SCAN single point, 2 runs (5 atoms): 6 s (100 k-points) and 8 s (338 k-points) on 4 vCPUs (AMD EPYC).", "Our DFT code, r²SCAN single point with band energies, 4 runs (5 atoms): from 3 s (121 k-points, bands at 4 k-points) to 10 s (169 k-points, bands at 88 k-points) on 4 vCPUs (AMD EPYC), summing to 22 s.", "Our DFT code, HSE06 single point with band energies, 4 runs (5 atoms, 100 k-points): from 37 s (bands at 3 k-points) to 56 s (bands at 4 k-points) on 16 vCPUs (AMD EPYC), summing to 3.1 min.", "Our DFT code, r²SCAN DFPT permittivity and Born charges with their ground state (5 atoms, 64 k-points): 3.5 min on 4 vCPUs (AMD EPYC).", "Our DFT code, r²SCAN DFPT Γ-point phonons with their ground state (5 atoms, 64 k-points): 4.2 min on 4 vCPUs (AMD EPYC).", "pydefect, finite-size charge corrections, 5 runs: 2 to 3 s each on 4 vCPUs (AMD EPYC), summing to 12 s.", "Its runs, timed or not, include those on the perfect crystal, and any on an element, but not those behind its hull of competing phases."]}}